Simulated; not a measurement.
{"formula": "C14H18BrClN2", "space_group": "P-1", "property": "refractive index and optical absorption", "method": {"name": "r²SCAN+rVV10 by independent particles, moved to HSE06's gap, without excitons, local fields, phonons or spin–orbit coupling", "program": "dft", "known_error": "In our tests on three crystals of molecules or rare-gas atoms the refractive index was 6 to 9% too high, partly because their relaxed cells are denser than the measured ones."}, "notes": ["Local fields, which are strong in a molecule or a molecular ion, would lower the index most along its bonds, and can halve the birefringence.", "The onsets rest on HSE06's gap, which is too narrow in such crystals, and leave out excitons, which lower a real edge and so take back much of that error, or reverse it. In our two tests, that gap lay 0.3 and 0.4 eV above the measured edge of absorption.", "Coordinates of k are in the reciprocal axes of the conventional cell.", "The remaining notes are on the crystal's structure and ground state.", "In a crystal of molecules, the gap in r²SCAN+rVV10 was typically 35 to 45% narrower than by G₀W₀ in our tests."], "structure": {"cell": {"a": 7.363, "b": 7.346, "c": 13.137, "alpha": 83.16, "beta": 89.84, "gamma": 76.89}, "sites": [["C", "2i", 0.0084, 0.2417, 0.1276], ["C", "2i", 0.0866, 0.4091, 0.1395], ["C", "2i", 0.1003, 0.4781, 0.2275], ["C", "2i", 0.099, 0.0209, 0.7633], ["C", "2i", 0.1916, 0.0668, 0.8568], ["C", "2i", 0.2433, 0.9496, 0.6826], ["C", "2i", 0.2656, 0.7574, 0.7502], ["C", "2i", 0.28, 0.9867, 0.4022], ["C", "2i", 0.3137, 0.7919, 0.4166], ["C", "2i", 0.3755, 0.2342, 0.6418], ["C", "2i", 0.4002, 0.7399, 0.8397], ["C", "2i", 0.4026, 0.0384, 0.6547], ["C", "2i", 0.4234, 0.0702, 0.3668], ["C", "2i", 0.4833, 0.6795, 0.394], ["H", "2i", 0.025, 0.8695, 0.2607], ["H", "2i", 0.0499, 0.4154, 0.2978], ["H", "2i", 0.0892, 0.7261, 0.9394], ["H", "2i", 0.1226, 0.1267, 0.1086], ["H", "2i", 0.0996, 0.0663, 0.9221], ["H", "2i", 0.1407, 0.4728, 0.0702], ["H", "2i", 0.167, 0.5946, 0.2304], ["H", "2i", 0.1457, 0.0728, 0.4184], ["H", "2i", 0.1653, 0.943, 0.613], ["H", "2i", 0.2272, 0.2038, 0.8443], ["H", "2i", 0.2413, 0.3212, 0.6584], ["H", "2i", 0.2938, 0.6277, 0.714], ["H", "2i", 0.3773, 0.8891, 0.9655], ["H", "2i", 0.3805, 0.6314, 0.9004], ["H", "2i", 0.3983, 0.2227, 0.3578], ["H", "2i", 0.479, 0.9906, 0.8677], ["H", "2i", 0.4549, 0.2971, 0.1829], ["H", "2i", 0.4943, 0.4724, 0.5952], ["N", "2i", 0.0691, 0.8276, 0.7785], ["N", "2i", 0.3709, 0.9232, 0.885], ["Br", "2i", 0.1223, 0.6745, 0.4719], ["Cl", "2i", 0.3676, 0.8003, 0.1125]], "relaxed_in": "r²SCAN+rVV10", "starting_structure": "a measured one from the Crystallography Open Database"}, "values": {"refractive_index_at_long_wavelengths": 1.72, "electronic_permittivity": 2.94, "refractive_index_at_589_nm": 1.74, "refractive_index_at_589_nm_by_polarisation": {"at 28° from c": 1.64, "at 41° from b": 1.75, "at 36° from a": 1.84}, "birefringence_at_long_wavelengths": 0.174, "birefringence_at_589_nm": 0.191, "abbe_number": 35, "onset_of_direct_absorption_at_1_per_μm_eV": 4.98, "onset_above_band_gap_eV": 0.19, "onset_of_direct_absorption_at_10_per_μm_eV": 5.61, "direct_absorption_at_589_nm_per_μm": 0, "efficiency_of_an_ideal_solar_cell_0.5_μm_thick_by_direct_absorption_percent": 0.0}, "ground_state": {"method": "r²SCAN+rVV10", "program": "dft", "energy_above_hull_meV_per_atom": 244, "magnetic_order": "none"}, "notes_on_the_results": {"notes": ["Every transition is moved up by 1.09 eV, which makes the least direct gap 4.80 eV, as in HSE06. That is also its band gap.", "The transition across r²SCAN+rVV10's least direct gap, at a point near k = (0.12, 0.33, 0.5), is forbidden or nearly so: its Kane energy 2|p|²/m is under 0.01 eV. The first transition at that point whose mean Kane energy is 1 eV or more lies 1.09 eV higher.", "Some polarisation reaches 1 per μm at 4.84 eV, and at 5.06 eV all of them do, a spread of 0.22 eV. The first polarisation lies at 3° from a and the last at 26° from c, 88° apart. In between, the strongest absorption falls back to 0.46 per μm, at 4.92 eV.", "Up to 12 eV, the mean ε₂, smoothed by 0.1 eV, has peaks of 3.1 at 5.9 eV and 3.5 at 6.5 eV."]}, "run_times": {"this_property": ["HSE06 single point with band energies (72 atoms, 8 k-points, bands at 6 k-points): 34 s on 32 vCPUs (Intel Xeon).", "r²SCAN+rVV10 single point with independent-particle optics (72 atoms, 32 k-points, 8-point k-mesh for the optics, 267 bands, k·p interpolation between the k-points): 31 s on 16 vCPUs (AMD EPYC).", "r²SCAN+rVV10 single point with independent-particle optics (72 atoms, 32 k-points, 1 k-point for the optics, 107 empty bands): 42 s on 16 vCPUs (Intel Xeon).", "Together these used 38 vCPU-minutes."]}}